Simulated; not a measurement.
{"formula": "Fe2Ge3", "space_group": "Pcca", "property": "magnetic ground state among collinear orders", "method": {"name": "r²SCAN", "program": "dft", "known_error": "On insulators without a U in our tests, it told rightly whether a magnet has a net moment or is an antiferromagnet in 124 of 135, missed measured ordered moments by 0.4 μB on average, and gave an order to 9 of 22 that really have none. Its competing phases and elements may have used any of our builds. Put on one zero, their energies agreed within 0.13 meV per atom in nine of ten, but about one magnetic run in fifty ended in another state."}, "notes": ["The moments are spins alone, and a site's is that within a sphere whose radius is about 0.4 of its atom's shortest bond.", "A label such as Fe1 counts that element's sites, in the structure's order.", "r²SCAN puts the magnetic metals Cr, Fe and Co too low in energy beside many of their compounds, so one that has been made can seem unstable, most of all where that element is among its competing phases.", "In an intermetallic compound, boride, carbide or silicide of a transition metal, the gap in r²SCAN can be too wide as well as too narrow."], "caution": "Some of these results are doubtful; see the notes after them.", "values": {"magnetic_order": "antiferromagnetic", "kind_of_order_is_decided_in_this_method": true, "net_moment_μB_per_formula_unit": 0.0, "site_moments_μB": {"Fe1": [1.6, -1.6], "Fe2": [1.82, -1.82]}, "list_of_orders": [{"order": "the ground state's order (spins opposed in all of the Fe2–Fe2 pairs at 3.00 Å, all of the Fe1–Fe2 pairs at 3.01 Å and all of the Fe1–Fe1 pairs at 3.01 Å)", "energy_meV_per_magnetic_atom": -160}, {"order": "spins opposed in none of the Fe2–Fe2 pairs at 3.00 Å, none of the Fe1–Fe2 pairs at 3.01 Å and all of the Fe1–Fe1 pairs at 3.01 Å (0.6 to 1.5 μB on Fe)", "energy_meV_per_magnetic_atom": -50}, {"order": "spins opposed in all of the Fe2–Fe2 pairs at 3.00 Å, none of the Fe1–Fe2 pairs at 3.01 Å and none of the Fe1–Fe1 pairs at 3.01 Å (0.7 to 1.1 μB on Fe)", "energy_meV_per_magnetic_atom": -28}, {"order": "no moments", "energy_meV_per_magnetic_atom": 0}]}, "structure": {"cell": {"a": 5.563, "b": 5.574, "c": 9.03}, "sites": [["Fe", "4d", 0.25, 0, 0.0634], ["Fe", "4e", 0.25, 0.5, 0.1882], ["Ge", "4c", 0, 0.1533, 0.25], ["Ge", "8f", 0.0847, 0.3037, 0.9188]], "relaxed_in": "r²SCAN", "starting_structure": "a guess, made by putting other elements into another crystal's structure, and relaxing or resizing it with learned potentials"}, "ground_state": {"method": "r²SCAN", "program": "dft", "energy_above_hull_meV_per_atom": 144}, "notes_on_the_results": {"notes": ["By their coarse meshes of k-points, the list's energies can be several meV off.", "Spins are opposed in all of the Fe2–Fe2 pairs at 3.00 Å and in all of the Fe1–Fe2 pairs at 3.01 Å. The spins form alternating (110) layers, 2.0 Å apart.", "This is the lowest state found from 63 collinear starts. The list's distances and energies, per Fe, are from rougher runs with fewer k-points, on one structure close to the final one. With the two compared states relaxed and with the full k-points, this state lies 125 meV per Fe below the state without moments. In the list, the states at −50 and −28 are metals."]}}